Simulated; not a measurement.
{"formula": "FrFeCr2O8", "space_group": "P-3", "property": "magnetic ground state among collinear orders", "method": {"name": "r²SCAN+U (U = 2.5 eV on Fe and 1 eV on Cr)", "program": "dft", "known_error": "On oxides and halides with a U in our tests, it told rightly whether a magnet has a net moment or is an antiferromagnet in 158 of 184, missed measured ordered moments by 0.3 μB on average, and gave an order to 10 of 11 that really have none."}, "notes": ["The moments are spins alone, and a site's is that within a sphere whose radius is about 0.4 of its atom's shortest bond.", "A label such as O2 counts that element's sites, in the structure's order.", "The values with spin–orbit coupling rest on a further run, with no atom moved and the spins started along c. All the others leave it out.", "Nearly all the compounds of Fr from which the hull is built are copies of like elements' compounds, so a missing competing phase is likelier than usual.", "In our tests on oxides, the gap in r²SCAN with a U missed measured ones by 0.5 eV on average, and was about as often too wide as too narrow.", "The nearest spins form triangles, whose three spins can't all be opposed. So a non-collinear order, which this search leaves out, may be lower."], "caution": "Some of these results are doubtful; see the notes after them.", "structure": {"cell": {"a": 5.327, "c": 8.423}, "sites": [["Fr", "1a", 0, 0, 0], ["Fe", "1b", 0, 0, 0.5], ["Cr", "2d", "1/3", "2/3", 0.3006], ["O", "2d", "1/3", "2/3", 0.1102], ["O", "6g", 0.0923, 0.3379, 0.3614]], "relaxed_in": "r²SCAN+U (U = 2.5 eV on Fe and 1 eV on Cr)", "starting_structure": "a guess, made by putting other elements into another crystal's structure, with its cell estimated from like compounds, by learned potentials and a fit to DFT's volumes"}, "values": {"magnetic_order": "antiferromagnetic", "kind_of_order_is_decided_in_this_method": true, "net_moment_μB_per_formula_unit": 0.0, "site_moments_μB": {"Fe": [4.0, -4.0], "O2": [0.05, -0.05]}, "with_spin_orbit": {"sizes_of_spin_moments_μB": {"Fe": 4.0}}, "without_it_on_the_same_k_points": {"sizes_of_spin_moments_μB": {"Fe": 4.0}}, "list_of_orders": [{"order": "the ground state's order (spins opposed in 2/3 of the Fe–Fe pairs at 5.33 Å and all at 8.42 Å)", "energy_meV_per_magnetic_atom": -3.7}, {"order": "spins opposed in 2/3 of the Fe–Fe pairs at 5.33 Å and none at 8.42 Å", "energy_meV_per_magnetic_atom": -3.7}, {"order": "spins opposed in none of the Fe–Fe pairs at 5.33 Å and all at 8.42 Å", "energy_meV_per_magnetic_atom": 0.0}, {"order": "parallel spins", "energy_meV_per_magnetic_atom": 0}]}, "ground_state": {"method": "r²SCAN+U", "program": "dft", "energy_above_hull_meV_per_atom": 0}, "notes_on_the_results": {"notes": ["By their coarse meshes of k-points, the list's energies can be several meV off.", "Spins are opposed in 2/3 of the Fe–Fe pairs at 5.33 Å. The spins form alternating (011) layers, 4.0 Å apart.", "This is the lowest state found from five collinear starts. The list's distances and energies, per Fe, are from rougher runs with fewer k-points, on the structure relaxed from parallel spins. With the full k-points, and relaxed only where that promised a gain, this state lies 3.7 meV per Fe below parallel spins. Relaxing this order promised next to no gain, so its structure is the one to which the parallel start relaxed. The list leaves out the state without moments, which lies at +2944."]}}